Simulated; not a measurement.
{"formula": "CaLaPd4Si4", "space_group": "P4/mmm", "property": "Bader charges", "method": {"name": "r²SCAN, with Bader's analysis of the density", "program": "our DFT code", "known_error": "In our tests on over 100 crystals, our DFT code's and VASP's mean charges of an element differed by 0.01 e in the median, and by about 0.3 e at most, in perchlorates, where our DFT code's match a calculation with all the electrons."}, "notes": ["Sites are numbered by element in the order of the structure's list, and are given only where an element's atoms differ by 0.05 e or more.", "A Bader charge is not an oxidation state: in a salt it's usually smaller, and in an alloy it also counts how the atoms share the space.", "Our own script averages the atoms' charges, and gives any maximum of the density on a bond between two like atoms of a non-metal or metalloid to those atoms.", "Electrons between the atoms, as in an electride, count as an atom's unless the density has a maximum there."], "values": {"mean_charges_e": {"Ca": 1.43, "La": 1.58, "Pd": -0.78, "Si": 0.03}, "charges_of_unlike_sites_e": {"Si1": -0.06, "Si2": 0.12}, "mean_basin_volumes_Å3": {"Ca": 13.2, "La": 20.5, "Pd": 19.7, "Si": 16.5}}, "structure": {"cell": {"a": 4.254, "c": 9.871}, "sites": [["Ca", "1a", 0, 0, 0], ["La", "1d", 0.5, 0.5, 0.5], ["Pd", "4i", 0, 0.5, 0.2447], ["Si", "2g", 0, 0, 0.3768], ["Si", "2h", 0.5, 0.5, 0.1214]], "relaxed_in": "r²SCAN", "starting_structure": "a calculated one, made by putting other elements into a structure from the Materials Project or the Crystallography Open Database and relaxing it with the learned potential PET-OMat"}, "ground_state": {"method": "r²SCAN", "program": "our DFT code", "energy_above_hull_meV_per_atom": 3, "magnetic_order": "none"}, "run_times": {"this_property": ["Our DFT code, r²SCAN single point with Bader charges (10 atoms, 486 k-points): 25 s on 4 vCPUs (AMD EPYC)."]}}